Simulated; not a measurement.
{"formula": "SrZn2Sb2", "space_group": "P-3m1", "property": "electron–phonon coupling and superconductivity", "method": {"name": "An attempt at harmonic phonons and their coupling to the electrons by linear response in r²SCAN, without spin–orbit coupling, and then at the isotropic Eliashberg equations, with an assumed μ* of 0.13, the conventional value (arXiv:cond-mat/9604124), which we take at the phonons' root mean square energy", "program": "dft", "known_error": "In our tests, several metals that have been made had an imaginary phonon in PBEsol, and of the 48 that didn't, three had one in r²SCAN."}, "notes": ["The second relaxation and the linear response have no dispersion forces."], "caution": "Some of these results are doubtful; see the notes after them.", "values": {"electron_phonon_coupling_lambda": null, "superconducting_temperature_K": null}, "structure": {"cell": {"a": 4.486, "c": 7.684}, "sites": [["Sr", "1a", 0, 0, 0], ["Zn", "2d", "1/3", "2/3", 0.3669], ["Sb", "2d", "1/3", "2/3", 0.729]], "relaxed_in": "r²SCAN+rVV10", "starting_structure": "a measured one from the Crystallography Open Database"}, "ground_state": {"method": "r²SCAN+rVV10", "program": "dft", "energy_above_hull_meV_per_atom": 0, "magnetic_order": "none"}, "notes_on_the_results": {"notes": ["No value is given. It is a semimetal or a poor metal, with a plasma energy of 0.2 eV in r²SCAN, whose few carriers depend too much on the functional and the mesh. There were 2 runs, in which the phonons' mesh, the k-points and the Fermi surface's mesh stood for supercells of the following widths. At 14, 27 and 81 Å, a calculated phonon was imaginary, at 0.6i meV. At 14, 41 and 81 Å, the plasma energy was too low, and λ was 0.13.", "λ isn't converged: on half as many points along each axis of the mesh for the Fermi surface, it differs by 279%. The run's numbers follow all the same. They may be far off.", "The DFT code relaxed the crystal again in r²SCAN, where its volume is 1.6% larger. Linear response gave its harmonic phonons and their coupling to the electrons, on a mesh that stands for a supercell 14 Å wide. The electrons' smearing of 0.4 eV, with which the phonons were calculated, can hide a weak charge-density wave. For the sums over the Fermi surface, the phonons and their coupling were interpolated onto a much denser mesh.", "Coupling: λ = 0.13, with 0.01 states per eV per atom at r²SCAN's Fermi level. The phonons that couple have a logarithmic mean of 1.5 meV and a root mean square of 5.3 meV, so λ⟨ω²⟩ = 4 meV². That product goes inversely as the mass of the atoms that move, so it weighs light atoms most, and compares the strength of scattering only between crystals of like masses. The highest phonon is 22.9 meV.", "Phonons under 1.5 meV give half of λ. Phonons this soft may be real, or too soft. In our test, r²SCAN gave Cd such phonons, and over twice its measured λ. By wavevector, under 1% of the zone gives half. The three lowest of the 15 branches give 80%. By the atoms that move, Sr gives 0.02, Zn gives 0.04 and Sb gives 0.07.", "Transition: the isotropic Eliashberg equations give none down to 0.1 K with an assumed repulsion of μ* = 0.13, or even 0.10.", "The coupling makes the electrons 1 + λ = 1.13 times as heavy, and with that their heat capacity over the temperature is γ = 0.11 mJ/(mol K²) per formula unit. The bands alone give a plasma energy of E = 0.2 eV and a Fermi speed of v = 0.24 × 10⁶ m/s, in the mean over directions. With no isotropic transition, no gap, penetration depth or coherence length is given.", "With an eighth of the points on the mesh for the Fermi surface, λ comes out 279% higher. That is usually mostly the coarser mesh's own error, and no error bar. The density of states on the mesh for the Fermi surface is 100% above the converged one, so λ is probably about as much too high. The figure that is given for the states at the Fermi level is the converged one, and not the mesh's. These numbers are from the run at 14, 41 and 81 Å. At q = (0.5, 0, 0) and q = (0.5, 0, 0.5) in the reciprocal axes of the cell that is given, where a distortion would double the primitive cell, the phonons are merely interpolated, so an instability there could be missed. Correcting the interpolated phonons on a finer mesh of k-points moves λ by 31%, so it is rougher than usual.", "The remaining notes are on the crystal's structure and ground state.", "Learned potentials relaxed some other structures of this formula and put them higher, and DFT didn't calculate them, so one may still be lower.", "The ground state's bands, in r²SCAN+rVV10, touch or overlap only slightly, and that functional can close a real gap."]}, "run_times": {"this_property": ["r²SCAN single point, 2 runs (5 atoms): 5 s (75 k-points) and 14 s (847 k-points) on 4 vCPUs (AMD EPYC).", "r²SCAN relaxation (5 atoms, 375 k-points, 5 steps): 17 s on 4 vCPUs (AMD EPYC).", "r²SCAN DFPT electron–phonon coupling with its ground state, Boltzmann resistivity and Eliashberg equations, stopped early after an imaginary phonon (5 atoms, 144 k-points, 18-point q-mesh): 12 min on 16 vCPUs (AMD EPYC).", "r²SCAN DFPT electron–phonon coupling with its ground state, Boltzmann resistivity and Eliashberg equations (5 atoms, 486 k-points, 18-point q-mesh, 3,888-point fine k- and q-mesh): 36 min on 60 vCPUs (Intel Xeon).", "Together these used 39 vCPU-hours."]}}